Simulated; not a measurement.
{"formula": "NaBO2", "space_group": "R-3c", "property": "relaxed structure and ground state", "method": {"name": "PBEsol", "program": "dft", "in_general": "The crystal is relaxed with density functional theory in a plane-wave PAW code, using PBEsol, a GGA functional, with spin. DFT starts from a learned potential's guess (PET-MAD or PET-OMat) where that lies near the starting structure, and from the starting structure too where the guess goes far. A few collinear magnetic orders are tried wherever a moment survives, and the relaxation keeps the starting symmetry unless such an order lowers it. All this is at 0 K, for perfectly ordered crystals, without zero-point energy, spin–orbit coupling, a Hubbard U or long-range dispersion forces."}, "structure": {"cell": {"a": 11.906, "c": 6.375}, "sites": [["Na", "18e", 0.438, 0, 0.25], ["B", "18e", 0.121, 0, 0.25], ["O", "18e", 0.2314, 0, 0.25], ["O", "18e", 0.8834, 0, 0.25]], "relaxed_in": "PBEsol", "starting_structure": "a calculated one from the Materials Project", "before_relaxation": {"space_group": "R-3c", "cell": {"a": 11.839, "c": 6.311}, "sites": [["Na", "18e", 0.4368, 0, 0.25], ["B", "18e", 0.1218, 0, 0.25], ["O", "18e", 0.2323, 0, 0.25], ["O", "18e", 0.8832, 0, 0.25]]}}, "values": {"volume_Å3_per_atom": 10.87, "density_g_per_cm3": 2.51, "formation_energy_eV_per_atom": -2.29, "band_gap_eV": 4.14, "least_direct_gap_eV": 4.14, "magnetic_order": "none"}, "notes_on_the_results": {"notes": ["Relaxed NaBO₂: space group R-3c, 24 atoms in the primitive cell, 10.87 Å³ per atom, 2.51 g/cm³", "Neighbours: Na has 7 O (3 at 2.46, 2 at 2.47 and 2 at 2.59 Å). B has 3 O (1 at 1.31 and 2 at 1.42 Å). O1 has 1 B at 1.31 Å and 5 Na (3 at 2.46 and 2 at 2.59 Å). O2 has 2 B at 1.42 Å (124° apart) and 2 Na at 2.47 Å. The shortest Na–B distance is 2.84 Å and Na–Na 3.03 Å.", "Formation energy: −2.290 eV per atom, from bcc Na (space group Im-3m), α-rhombohedral B (space group R-3m) and O₂ molecules.", "Magnetism: no moments survive from a start with parallel spins.", "Band gap (PBEsol): 4.14 eV, direct, at Γ."]}, "run_times": {"this_calculation": ["The learned potential PET-MAD, first guess at the structure, which DFT may not use (24 atoms): 12 s on 4 vCPUs (Intel Xeon).", "PBEsol single point, 2 runs (24 atoms): 8 s (54 k-points, spin-polarised) and 8 s (175 k-points) on 4 vCPUs (AMD EPYC).", "PBEsol relaxation (24 atoms, 54 k-points, 7 steps): 9 s on 4 vCPUs (AMD EPYC).", "PBEsol single point with band energies, 2 runs (24 atoms, 54 k-points): 5 s (bands at 3 k-points) and 11 s (bands at 48 k-points) on 4 vCPUs (AMD EPYC).", "Together these used 3.5 vCPU-minutes."]}}